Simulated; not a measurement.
{"formula": "Am2Zr7O16", "space_group": "R-3", "property": "magnetic ground state among collinear orders", "method": {"name": "r²SCAN", "program": "dft", "known_error": "On compounds of Ce, Yb and the actinides in our tests, it told rightly whether a magnet has a net moment or is an antiferromagnet in 29 of 41, and gave moments to 30 of 43 that have no magnetic order."}, "notes": ["The moments are spins alone, and a site's is that within a sphere whose radius is about 0.4 of its atom's shortest bond.", "The values with spin–orbit coupling rest on a further run, with no atom moved and the spins started along c. All the others leave it out.", "Nearly all the compounds of Am from which the hull is built are copies of like elements' compounds, so a missing competing phase is likelier than usual.", "A partly filled 5f shell has several states in r²SCAN, and a calculation can end in one that is up to 0.1 eV per atom above the lowest, with another gap and another ranking of the magnetic orders. In our tests against measurement, r²SCAN bound trivalent americium too weakly, by about 0.8 eV for each Am atom, and tetravalent by 0.4. So it can make americium divalent where it really isn't.", "The moments on americium are the spins alone, without the orbital moment. In trivalent americium, the usual kind, the orbital moment cancels the spin, so americium may really have no moment.", "r²SCAN puts the filled 5f levels of americium too high and the empty ones too low, so the real gap may be much wider than r²SCAN's, as it was by 1.5 to 2 eV in our tests of three dioxides.", "The ground state's two gaps alone don't show whether spin–orbit coupling has inverted the bands.", "With spin–orbit coupling a gap in r²SCAN is usually too narrow, unless the bands are inverted, so it needn't be nearer the real one than the gap without."], "caution": "Some of these results are doubtful; see the notes after them.", "values": {"magnetic_order": "ferromagnetic", "kind_of_order_is_decided_in_this_method": false, "net_moment_μB_per_formula_unit": 14.0, "magnetisation_T": 0.51, "site_moments_μB": {"Am": 6.14}, "with_spin_orbit": {"sizes_of_spin_moments_μB": {"Am": 5.93}, "net_spin_moment_μB_per_formula_unit": 13.7}, "without_it_on_the_same_k_points": {"sizes_of_spin_moments_μB": {"Am": 6.14}, "net_spin_moment_μB_per_formula_unit": 14.0}, "list_of_orders": [{"order": "spins opposed in none of the Am–Am pairs at 3.71 Å, none at 7.41 Å and all at 8.93 Å", "energy_meV_per_magnetic_atom": 0.0}, {"order": "parallel spins", "energy_meV_per_magnetic_atom": 0}, {"order": "spins opposed in 1/3 of the Am–Am pairs at 3.71 Å, all at 7.41 Å and all at 8.93 Å", "energy_meV_per_magnetic_atom": 3.0}, {"order": "spins opposed in 1/3 of the Am–Am pairs at 3.71 Å, all at 7.41 Å and none at 8.93 Å", "energy_meV_per_magnetic_atom": 3.0}, {"order": "spins opposed in all of the Am–Am pairs at 3.71 Å, all at 7.41 Å and all at 8.93 Å", "energy_meV_per_magnetic_atom": 14.7}]}, "structure": {"cell": {"a": 6.418, "c": 26.828}, "sites": [["Am", "6c", 0, 0, 0.3335], ["Zr", "3a", 0, 0, 0], ["Zr", "18f", 0.0013, 0.3728, 0.8848], ["O", "6c", 0, 0, 0.2366], ["O", "6c", 0, 0, 0.4275], ["O", "18f", 0.0072, 0.2811, 0.9579], ["O", "18f", 0.0139, 0.2904, 0.1367]], "relaxed_in": "r²SCAN", "starting_structure": "a guess, made by putting other elements into another crystal's structure, with its cell estimated from like compounds, by learned potentials and a fit to DFT's volumes"}, "ground_state": {"method": "r²SCAN", "program": "dft", "energy_above_hull_meV_per_atom": 1}, "notes_on_the_results": {"notes": ["By their coarse meshes of k-points, the list's energies can be several meV off.", "The magnetic order is undecided, since the lowest states are too close to rank with confidence. One of them has opposed spins and no net moment, and the values are for another.", "This is the lowest state found from nine collinear starts. The list's distances and energies, per Am, are from rougher runs with fewer k-points, on the structure relaxed from parallel spins. With the full k-points, and relaxed only where that promised a gain, the best other state lies within 0.1 meV per Am of it. In the rougher runs, an opposed order at +3.0 meV per Am has a gap in r²SCAN that is 0.15 eV wider than parallel spins'. The list leaves out further states, from +3.5 up."]}}